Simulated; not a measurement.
{"material": "amorphous SiO₂/largely crystalline HfO₂ with an oxide layer of 75% Ag and 25% Mo", "family": "dipole layers between amorphous silica and largely crystalline hafnia", "design": {"dopant": "Mo", "codopant": "Ag", "share": 75}, "added_cations_1e14_per_cm2": {"Ag": 5.44, "Mo": 1.81}, "method": "Learned potentials made this structure. NEP89 quenched the two films, and PET-MAD relaxed them, and then, with every mass set to 25 u, melted the middle of the stack at 5000 K, held it at 3200 K for 4.5 ps, cooled it to 1400 K in 9 ps and then to 100 K, and relaxed it. r²SCAN at 500 eV (PAW, Γ point, dipole correction) then relaxed it for up to 12 steps, towards 0.12 eV/Å. Atoms tagged 0 stayed where the potentials put them, and those tagged 2 moved as one body. The undoped stacks' and crystalline oxides' values were calculated beforehand in the DFT code, with the same PAW files. A threshold shift is the vacuum step of a blank, which is the same stack with a layer of HfO₂, less this stack's.", "check_against_measurements": "This method missed its check: for six elements, differences between mean shifts were 0.32 V off, where 0.25 was allowed and predicting no change gives 0.44. That supports a large change's direction, and not its size. The other quantities are unchecked. No measured shift was compared for Ag. No measured shift was compared for Mo.", "limits": "There is no silicon channel, gate metal or fixed charge, and the layer was put at the interface by hand. The potentials have no explicit long-range electrostatics. PET-MAD's energies favour large dipoles more than r²SCAN's do, so it probably exaggerates differences between layers. The slab's free faces can set its gap. The melt's height is fixed by an assumed volume for each oxide, which the added thickness mostly repeats.", "note": "This is one small glass. Its step scatters from glass to glass by 0.6 to 1.2 V, depending on the layer, so only the mean of many is a prediction. A state's shares are as the DFT code divides it among the atoms, and another division would give other shares.", "zero_of_the_shifts": "The blank only adds HfO₂ to HfO₂, which should shift nothing, yet its vacuum step lies 0.26 ± 0.05 V from that of the stack with no layer, for an unknown cause. So the zero of these shifts is unsure by about that much, and those from the blank were mostly more negative than the measured ones.", "threshold_shift_of_all_cells_V": {"mean": -0.892, "standard_error": 0.084, "cells": 124, "mean_from_the_stack_with_no_layer": -0.617}, "r2SCAN": {"vacuum_step_hafnia_less_silica_eV": -0.144, "slab_gap_eV": 1.281, "highest_filled_state_shares": {"Si": 0.0, "O": 0.41, "Hf": 0.04, "Ag": 0.55, "Mo": 0.0}, "lowest_empty_state_shares": {"Si": 0.02, "O": 0.38, "Hf": 0.02, "Ag": 0.0, "Mo": 0.57}, "threshold_shift_V": -0.477, "largest_force_left_eV_per_angstrom": 0.079, "dopants": {"Ag": {"effective_coordination_number": 3.36, "oxygen_bond_angstrom": 2.33, "share_of_its_oxygens_on_Si": 0.71, "share_of_its_oxygens_on_Hf": 0.47}, "Mo": {"effective_coordination_number": 4.05, "oxygen_bond_angstrom": 1.79, "share_of_its_oxygens_on_Si": 0.44, "share_of_its_oxygens_on_Hf": 0.56}}, "Si_O_Si_bridges": 40, "oxygens_on_one_Si": 16, "O_O_bonds": 0}, "structure_from_the_learned_potentials": {"cell_angstrom": [10.5, 10.5, 29.0], "elements": "Si O O Si Si O O O O Si O O O Si O Si O Si O O O O Si O Si Si Si Si O O Si O O O Si Si Si Si O O O O Si O O O Si O O O O O O O O Si O O O O O O O O O Si O Si O Si O Si O O O Hf O O Hf O Hf Hf Hf O O Hf Hf O Hf O O O Hf O Hf O O O O O Hf Hf O O Hf O Hf O O O O O O Hf Hf O O Hf O O O O O Hf O Hf O O O Hf O Hf O O O Hf Hf O O Hf O O O O Ag O O Ag Mo O O Ag O O Ag O O Ag Mo O Ag", "tags": "01111010111010101101110001110011001101001000010100111111110111100010000121221121212121122221121111212221221111211112212212112222221221121211212111111111111111111", "positions_angstrom": [[6.169, 8.598, 8.473], [9.603, 4.469, 15.32], [9.724, 3.116, 9.856], [0.114, 4.1, 14.105], [7.144, 6.038, 11.318], [3.147, 6.063, 6.714], [7.377, 5.862, 15.966], [7.966, 6.501, 5.971], [5.204, 8.492, 9.842], [6.667, 8.253, 13.167], [1.684, 7.013, 11.597], [3.481, 0.656, 8.134], [5.577, 5.765, 11.536], [1.668, 5.991, 7.404], [5.9, 9.319, 12.193], [1.436, 3.488, 6.105], [1.335, 1.372, 17.463], [2.407, 0.452, 12.262], [7.749, 8.847, 8.665], [5.689, 7.45, 14.17], [5.224, 0.702, 10.236], [2.204, 4.63, 10.745], [9.06, 3.06, 6.451], [9.16, 4.525, 7.095], [2.323, 1.757, 8.321], [9.551, 4.223, 11.046], [4.659, 4.948, 12.579], [1.402, 5.992, 10.368], [2.502, 4.258, 5.092], [5.231, 5.897, 5.314], [8.602, 7.692, 9.448], [8.005, 4.672, 11.302], [0.892, 1.212, 8.843], [1.892, 6.64, 8.884], [4.899, 9.659, 10.929], [1.68, 8.781, 15.389], [6.396, 6.218, 6.458], [2.008, 6.589, 13.167], [6.425, 4.864, 7.395], [9.197, 1.808, 7.484], [7.595, 7.122, 12.474], [5.918, 7.503, 7.314], [6.14, 3.351, 6.818], [2.119, 2.193, 6.769], [5.834, 2.175, 7.888], [3.127, 2.84, 9.255], [3.899, 4.96, 5.741], [3.405, 9.89, 11.437], [10.445, 3.09, 5.51], [4.702, 3.563, 6.069], [0.959, 10.333, 12.069], [2.319, 1.915, 11.474], [10.362, 5.506, 10.488], [0.872, 2.726, 14.499], [3.433, 5.832, 13.093], [2.978, 3.222, 10.838], [4.269, 3.565, 11.79], [9.294, 0.579, 9.927], [7.493, 2.953, 5.936], [0.95, 5.493, 13.748], [7.318, 6.775, 9.925], [9.571, 8.168, 10.58], [10.001, 3.715, 12.547], [9.209, 6.753, 8.302], [0.376, 6.528, 6.484], [5.028, 0.92, 8.552], [7.68, 9.164, 14.092], [9.854, 1.72, 8.966], [5.696, 10.062, 8.052], [9.309, 6.097, 6.854], [1.32, 4.409, 7.465], [3.752, 3.644, 16.642], [7.38, 10.12, 22.09], [2.634, 9.844, 16.237], [2.126, 2.384, 23.856], [5.63, 3.755, 22.381], [9.958, 6.384, 17.656], [1.965, 1.108, 19.879], [3.882, 6.339, 23.483], [2.297, 8.913, 20.251], [2.13, 3.754, 22.383], [5.566, 9.806, 18.363], [9.129, 9.006, 22.383], [8.684, 0.138, 16.533], [5.633, 5.194, 23.907], [7.704, 2.266, 19.771], [2.178, 10.12, 18.431], [7.378, 7.594, 21.899], [0.382, 6.341, 23.483], [0.377, 7.593, 21.899], [9.13, 7.635, 23.856], [5.62, 8.753, 20.197], [1.76, 1.178, 15.504], [5.632, 10.444, 23.906], [1.404, 5.854, 17.386], [4.209, 0.743, 18.697], [7.624, 5.72, 18.702], [9.457, 1.158, 19.397], [2.127, 7.634, 23.858], [2.103, 3.591, 20.267], [2.129, 9.005, 22.385], [7.382, 6.34, 23.483], [3.875, 7.593, 21.9], [0.34, 9.375, 18.279], [0.38, 1.091, 23.481], [0.38, 10.118, 22.093], [0.486, 2.564, 19.485], [7.299, 8.576, 18.112], [3.941, 3.568, 18.282], [0.206, 3.951, 17.981], [0.376, 2.342, 21.897], [0.585, 9.907, 14.931], [7.036, 0.53, 19.052], [8.98, 4.757, 17.265], [7.209, 7.397, 19.748], [9.13, 10.444, 23.907], [3.873, 2.342, 21.897], [5.877, 4.581, 18.554], [0.382, 4.87, 22.094], [2.131, 10.443, 23.907], [5.358, 6.208, 19.635], [5.627, 2.385, 23.852], [1.473, 7.512, 16.356], [3.678, 7.501, 19.789], [2.133, 5.192, 23.908], [3.88, 1.091, 23.481], [9.127, 2.385, 23.852], [3.88, 4.869, 22.093], [5.628, 7.635, 23.855], [9.13, 3.756, 22.381], [7.502, 3.329, 18.045], [7.381, 1.092, 23.48], [3.879, 10.118, 22.093], [9.23, 3.52, 20.283], [2.638, 4.727, 16.272], [5.629, 9.006, 22.382], [3.622, 2.277, 19.844], [7.376, 2.345, 21.896], [5.736, 3.289, 20.136], [8.995, 9.87, 18.593], [9.131, 5.194, 23.907], [8.822, 8.704, 20.224], [7.381, 4.871, 22.091], [2.377, 6.244, 19.013], [9.848, 1.324, 12.288], [5.304, 4.272, 16.465], [3.861, 8.705, 18.22], [0.818, 9.395, 9.933], [7.393, 0.028, 15.365], [2.132, 7.978, 13.983], [5.499, 4.651, 13.934], [4.94, 1.957, 14.033], [2.963, 0.729, 13.735], [7.199, 1.495, 14.487], [0.084, 7.064, 19.749], [5.916, 10.256, 16.28], [4.85, 6.735, 16.592], [7.37, 0.772, 10.471], [5.765, 5.973, 15.383], [3.539, 2.259, 15.889], [9.922, 8.853, 12.812]]}, "structure_after_r2SCAN": {"cell_angstrom": [10.5, 10.5, 29.0], "elements": "Si O O Si Si O O O O Si O O O Si O Si O Si O O O O Si O Si Si Si Si O O Si O O O Si Si Si Si O O O O Si O O O Si O O O O O O O O Si O O O O O O O O O Si O Si O Si O Si O O O Hf O O Hf O Hf Hf Hf O O Hf Hf O Hf O O O Hf O Hf O O O O O Hf Hf O O Hf O Hf O O O O O O Hf Hf O O Hf O O O O O Hf O Hf O O O Hf O Hf O O O Hf Hf O O Hf O O O O Ag O O Ag Mo O O Ag O O Ag O O Ag Mo O Ag", "tags": "01111010111010101101110001110011001101001000010100111111110111100010000121221121212121122221121111212221221111211112212212112222221221121211212111111111111111111", "positions_angstrom": [[6.169, 8.598, 8.473], [9.647, 4.346, 15.096], [9.708, 3.136, 9.765], [0.154, 4.007, 13.895], [6.96, 5.931, 11.108], [3.147, 6.063, 6.714], [7.552, 5.735, 15.51], [7.966, 6.501, 5.971], [5.186, 8.474, 9.817], [6.431, 8.155, 13.112], [1.708, 6.986, 11.517], [3.481, 0.656, 8.134], [5.406, 5.515, 11.112], [1.668, 5.991, 7.404], [5.614, 9.267, 12.227], [1.436, 3.488, 6.105], [1.345, 1.34, 17.216], [2.233, 0.386, 12.051], [7.749, 8.847, 8.665], [5.535, 7.403, 14.238], [5.193, 0.677, 10.236], [2.162, 4.589, 10.71], [9.06, 3.06, 6.451], [9.16, 4.525, 7.095], [2.323, 1.757, 8.321], [9.502, 4.233, 10.939], [4.663, 4.834, 12.377], [1.385, 5.959, 10.324], [2.502, 4.258, 5.092], [5.231, 5.897, 5.314], [8.538, 7.654, 9.444], [7.945, 4.65, 11.149], [0.892, 1.212, 8.843], [1.892, 6.64, 8.884], [4.761, 9.635, 10.865], [1.721, 8.658, 15.217], [6.396, 6.218, 6.458], [2.073, 6.505, 13.048], [6.425, 4.864, 7.395], [9.197, 1.808, 7.484], [7.214, 7.0, 12.318], [5.918, 7.503, 7.314], [6.14, 3.351, 6.818], [2.119, 2.193, 6.769], [5.834, 2.175, 7.888], [3.145, 2.858, 9.208], [3.899, 4.96, 5.741], [3.205, 9.859, 11.153], [10.445, 3.09, 5.51], [4.702, 3.563, 6.069], [0.754, 10.341, 11.934], [2.149, 1.874, 11.325], [10.338, 5.513, 10.419], [0.884, 2.607, 14.24], [3.502, 5.756, 12.965], [2.899, 3.168, 10.79], [4.169, 3.39, 11.792], [9.244, 0.583, 9.893], [7.493, 2.953, 5.936], [1.01, 5.396, 13.585], [7.218, 6.721, 9.758], [9.407, 8.09, 10.673], [9.959, 3.677, 12.399], [9.209, 6.753, 8.302], [0.376, 6.528, 6.484], [5.028, 0.92, 8.552], [7.592, 9.008, 13.913], [9.854, 1.72, 8.966], [5.696, 10.062, 8.052], [9.309, 6.097, 6.854], [1.32, 4.409, 7.465], [3.832, 3.49, 16.225], [7.451, 9.96, 21.672], [2.668, 9.767, 15.991], [2.197, 2.224, 23.438], [5.701, 3.595, 21.962], [10.065, 6.255, 17.374], [2.068, 0.931, 19.57], [3.953, 6.179, 23.065], [2.372, 8.699, 19.835], [2.201, 3.594, 21.965], [5.627, 9.702, 17.953], [9.2, 8.846, 21.965], [8.736, 0.164, 16.144], [5.703, 5.034, 23.488], [7.743, 2.155, 19.368], [2.262, 9.94, 18.16], [7.449, 7.434, 21.481], [0.453, 6.181, 23.065], [0.448, 7.433, 21.48], [9.2, 7.475, 23.438], [5.697, 8.637, 19.778], [1.744, 1.064, 15.273], [5.702, 10.284, 23.488], [1.508, 5.641, 17.086], [4.246, 0.601, 18.299], [7.668, 5.638, 18.281], [9.487, 1.025, 19.023], [2.198, 7.474, 23.44], [2.179, 3.427, 19.84], [2.2, 8.845, 21.966], [7.452, 6.18, 23.064], [3.945, 7.433, 21.482], [0.394, 9.311, 17.865], [0.451, 0.931, 23.063], [0.451, 9.958, 21.674], [0.577, 2.355, 19.078], [7.355, 8.477, 17.676], [4.03, 3.449, 17.855], [0.336, 3.834, 17.622], [0.447, 2.182, 21.478], [0.566, 9.726, 14.76], [7.081, 0.423, 18.643], [9.066, 4.623, 17.025], [7.281, 7.298, 19.346], [9.201, 10.284, 23.488], [3.944, 2.182, 21.479], [5.908, 4.524, 18.16], [0.452, 4.71, 21.675], [2.201, 10.283, 23.489], [5.493, 6.047, 19.434], [5.698, 2.225, 23.434], [1.593, 7.372, 16.163], [3.816, 7.316, 19.383], [2.204, 5.032, 23.49], [3.951, 0.931, 23.063], [9.198, 2.225, 23.434], [3.951, 4.709, 21.675], [5.698, 7.475, 23.436], [9.201, 3.596, 21.962], [7.512, 3.243, 17.659], [7.452, 0.932, 23.061], [3.95, 9.958, 21.675], [9.291, 3.4, 19.834], [2.766, 4.626, 15.858], [5.7, 8.846, 21.964], [3.709, 2.159, 19.437], [7.446, 2.185, 21.478], [5.776, 3.168, 19.74], [9.048, 9.76, 18.188], [9.202, 5.034, 23.488], [8.892, 8.585, 19.8], [7.452, 4.711, 21.672], [2.548, 6.014, 18.66], [9.575, 1.21, 12.434], [5.404, 3.975, 15.929], [3.97, 8.526, 17.812], [0.574, 9.349, 9.847], [7.437, 0.03, 14.997], [2.222, 7.901, 13.823], [5.731, 4.683, 13.569], [4.935, 1.631, 13.685], [2.89, 0.573, 13.492], [7.356, 1.394, 13.916], [0.116, 6.785, 19.427], [5.944, 10.364, 15.903], [5.221, 6.228, 16.752], [7.349, 0.749, 10.564], [5.887, 5.782, 15.19], [3.538, 2.087, 15.538], [9.93, 8.731, 12.866]]}, "run_times": ["melt and quench of 2 cells with the learned potential PET-MAD, 64 runs (161 atoms): 1,907 to 6,423 s each on 4 vCPUs (AMD EPYC, Intel Xeon).", "r²SCAN relaxation, 124 runs (161 atoms): 119 to 1,151 s each on 16 vCPUs (AMD EPYC, Intel Xeon).", "HSE06 single point, 4 runs (161 atoms): 482 to 932 s each on 16 vCPUs (AMD EPYC, Intel Xeon)."]}